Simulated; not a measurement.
{"formula": "KMnScS3", "space_group": "Cmcm", "property": "magnetic ordering temperature, exchange couplings and magnons", "method": {"name": "r²SCAN linear response, with a classical Monte Carlo", "program": "The DFT code and UppASD 6.0.2", "known_error": "On insulators it came within a fifth of the measured ordering temperature for 10 of 16 in our first test, but within a quarter for only 3 of 11 in a second, where it gave 0.5 to 5 times the measured one."}, "notes": ["The spins are turned slightly, with all the electrons free to relax, and the energy is mapped on E = −Σ J e·e over pairs of unit vectors, so a positive J favours parallel spins.", "The response is on a k-mesh of 45 points, with 252 empty bands and a smearing of 0.05 eV.", "The Curie–Weiss temperature is much rougher than an ordering temperature, and can have the wrong sign where couplings compete.", "A coupling's neighbours are the number of such pairs that an atom of its first site has, on average.", "With the same couplings, quantum spins S would have mean-field and Curie–Weiss temperatures (S + 1)/S times as large as these classical ones.", "For Cr, Mn, Fe and Ni, r²SCAN's couplings are about 1.1 to 1.7 times too strong (judging by Alaei et al., arXiv:2504.15764). Classical spins order too low, which partly hides that in the temperature.", "The remaining notes are on the crystal's structure and ground state.", "r²SCAN can choose the wrong magnetic order, or give one to a crystal that really has none."], "caution": "Some of these results are doubtful; see the notes after them.", "structure": {"cell": {"a": 3.839, "b": 14.19, "c": 10.159}, "sites": [["K", "4c", 0, 0.2587, 0.25], ["Mn", "4c", 0, 0.5376, 0.25], ["Sc", "4a", 0, 0, 0], ["S", "4c", 0, 0.9401, 0.25], ["S", "8f", 0, 0.3804, 0.5524]], "relaxed_in": "r²SCAN", "starting_structure": "a calculated one from the Alexandria database"}, "values": {"neel_temperature_K": 169, "mean_field_temperature_K": 392, "curie_weiss_temperature_K": -518, "model_keeps_the_order": true, "magnon_bandwidth_meV": 50, "fastest_magnon_speed_km_per_s": 29, "mean_spins_with_what_they_induce_μB": {"Mn": 4.83}, "chief_couplings": [{"pair": "Mn–Mn", "distance_Å": 3.84, "neighbours": 2, "spins": "opposed", "J_meV": -35.3}, {"pair": "Mn–Mn", "distance_Å": 5.19, "neighbours": 2, "spins": "parallel", "J_meV": -8.7}, {"pair": "Mn–Mn", "distance_Å": 6.46, "neighbours": 4, "spins": "opposed", "J_meV": -11.7}, {"pair": "Mn–Mn", "distance_Å": 8.11, "neighbours": 4, "spins": "half opposed", "J_meV": -0.23}]}, "ground_state": {"method": "r²SCAN", "program": "dft", "energy_above_hull_meV_per_atom": 24, "magnetic_order": "antiferromagnetic"}, "notes_on_the_results": {"notes": ["In this calculation it is an insulator.", "All of one atom's couplings add up to: Mn +101 meV. In such a sum each counts as positive where it favours this order. The model fades them out between 7 and 14 Å, and each sum is of the faded ones, though the chief couplings are given whole. In the model, parallel spins lie 118 meV per spin above this order, with the structure held.", "In the model this order is stable against every small turn, so no spiral, canting or other order lies lower.", "In one direction its order has next to no stiffness, since its layers or chains are hardly coupled or since couplings cancel, and a lone layer or chain of such spins never quite orders. So the Monte Carlo's figure is only an estimate: the temperature at which the order spreads across the finite sample that was simulated, or across one of its layers. Whether and where the real crystal orders would depend on its anisotropy and on quantum fluctuations, which are left out.", "The magnons are from linear spin-wave theory without anisotropy. The long waves' speed in the slowest direction couldn't be settled.", "The remaining notes are on the crystal's structure and ground state.", "Without a U, the gap in r²SCAN of a compound with moments on an open d shell can be several times too narrow."]}, "run_times": {"this_property": ["r²SCAN single point (24 atoms, 36 k-points, spin-polarised, light settings): 21 s on 16 vCPUs (Intel Xeon).", "r²SCAN single point with exchange couplings (24 atoms, 45 k-points, spin-polarised): 5.8 min on 16 vCPUs (Intel Xeon).", "UppASD, classical Heisenberg Monte Carlo temperature scan with the model's ground state and spin waves (4 spins and 164 couplings per cell, supercells of some thousands of spins): 25 s on 16 vCPUs (Intel Xeon).", "Together these used 1.7 vCPU-hours."]}}